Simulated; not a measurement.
{"formula": "Ca3Cu2O4Cl2", "space_group": "I4/mmm", "property": "magnetic ordering temperature, exchange couplings and magnons", "method": {"name": "r²SCAN linear response, with a classical Monte Carlo", "program": "The DFT code and UppASD 6.0.2"}, "notes": ["The spins are turned slightly, with all the electrons free to relax, and the energy is mapped on E = −Σ J e·e over pairs of unit vectors, so a positive J favours parallel spins.", "The response leaves out the U with which the crystal was relaxed.", "The Curie–Weiss temperature is much rougher than an ordering temperature, and can have the wrong sign where couplings compete.", "A coupling's neighbours are the number of such pairs that an atom of its first site has, on average.", "With the same couplings, quantum spins S would have mean-field and Curie–Weiss temperatures (S + 1)/S times as large as these classical ones.", "The remaining notes are on the crystal's structure and ground state.", "In our tests on ten oxides and oxychlorides of divalent Cu, the gap in r²SCAN with a U missed measured ones by 0.4 eV on average, and was from 1.0 too narrow to 0.4 too wide.", "r²SCAN+U can choose the wrong magnetic order, or give one to a crystal that really has none."], "caution": "Some of these results are doubtful; see the notes after them.", "structure": {"cell": {"a": 3.853, "c": 21.43}, "sites": [["Ca", "2a", 0, 0, 0], ["Ca", "4e", 0, 0, 0.1458], ["Cu", "4e", 0, 0, 0.4283], ["O", "8g", 0, 0.5, 0.0741], ["Cl", "4e", 0, 0, 0.2994]], "relaxed_in": "r²SCAN+U (U = 3 eV on Cu)", "starting_structure": "a calculated one from the Materials Project"}, "values": {"neel_temperature_K": 273, "mean_field_temperature_K": 459, "curie_weiss_temperature_K": -324, "model_keeps_the_order": true, "magnon_bandwidth_meV": 534, "fastest_magnon_speed_km_per_s": 170, "mean_spins_with_what_they_induce_μB": {"Cu": 0.61}, "chief_couplings": [{"pair": "Cu–Cu", "distance_Å": 3.07, "neighbours": 1, "spins": "opposed", "J_meV": -1.8}, {"pair": "Cu–Cu", "distance_Å": 3.85, "neighbours": 4, "spins": "opposed", "J_meV": -21.8}, {"pair": "Cu–Cu", "distance_Å": 4.93, "neighbours": 4, "spins": "parallel", "J_meV": 0.36}, {"pair": "Cu–Cu", "distance_Å": 5.45, "neighbours": 4, "spins": "parallel", "J_meV": 7.7}, {"pair": "Cu–Cu", "distance_Å": 7.71, "neighbours": 4, "spins": "parallel", "J_meV": -4.4}, {"pair": "Cu–Cu", "distance_Å": 8.61, "neighbours": 8, "spins": "opposed", "J_meV": -1.6}, {"pair": "Cu–Cu", "distance_Å": 10.9, "neighbours": 4, "spins": "parallel", "J_meV": 1.5}]}, "ground_state": {"method": "r²SCAN+U", "program": "dft", "energy_above_hull_meV_per_atom": 0, "magnetic_order": "antiferromagnetic"}, "notes_on_the_results": {"notes": ["In this calculation it is an insulator.", "All of one atom's couplings add up to: Cu +119 meV. In such a sum each counts as positive where it favours this order. The model fades them out between 7 and 14 Å, and each sum is of the faded ones, though the chief couplings are given whole. In the model, parallel spins lie 101 meV per spin above this order, with the structure held.", "In the model this order is stable against every small turn, so no spiral, canting or other order lies lower.", "In one direction its order has next to no stiffness, since its layers or chains are hardly coupled or since couplings cancel, and a lone layer or chain of such spins never quite orders. So the Monte Carlo's figure is only an estimate: the temperature at which the order spreads across the finite sample that was simulated, or across one of its layers. Whether and where the real crystal orders would depend on its anisotropy and on quantum fluctuations, which are left out.", "The magnons are from linear spin-wave theory without anisotropy. The long waves' speed in the slowest direction couldn't be settled.", "The response is on a k-mesh of 100 points, with a smearing of 0.05 eV.", "On Cu, r²SCAN's magnons are probably too high, as Sr₂CuO₂Cl₂'s are by nearly half."]}, "run_times": {"this_property": ["r²SCAN single point (22 atoms, 48 k-points, spin-polarised, light settings): 42 s on 4 vCPUs (AMD EPYC).", "r²SCAN single point with exchange couplings (22 atoms, 100 k-points, spin-polarised): 3.5 min on 16 vCPUs (Intel Xeon).", "UppASD, classical Heisenberg Monte Carlo temperature scan with the model's ground state and spin waves (4 spins and 290 couplings per cell, supercells of some thousands of spins): 4.2 min on 2 vCPUs (AMD EPYC).", "Together these used 68 vCPU-minutes."]}}